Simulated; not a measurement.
{"what": "The passage of one Ca atom through monolayer h-BN with a single B vacancy whose 3 rim atoms are replaced by O.", "series": ["Metals through monolayer h-BN with a single B vacancy whose 3 rim atoms are replaced by O (the metal changes)", "Ca through openings in monolayer h-BN (the opening changes)"], "method": "Plane-wave PAW DFT in our DFT code, with a smooth cutoff about 540 eV, Gaussian smearing of 0.01 eV, a dipole correction and a search for lower electronic states at each minimum and top. Structures, and every value that names no other method, are from r²SCAN+rVV10 on Γ alone, at its own lattice constant. The values of HSE06+rVV10, rev-vdW-DF2, RPBE are single points at those structures, and not their own minima or saddles. HSE06's rVV10 has our DFT code's own fitted damping. RPBE has no dispersion. The periodic cell is neutral, with one guest, and the sheet free-standing, with no substrate, metal film or field. Energies are static, with no zero-point or thermal terms, and with collinear spin and no spin–orbit coupling.", "search": "The learned potential PET-MAD-S 1.6 proposed the structures: it dropped the atom on up to ten spots of each face (or of one, where they're alike) and put it at 16 random places in the sheet, all within 2.3 Å of the defect's middle, and relaxed 13 ways through, of which 2 had their minima relaxed in DFT. The minima and tops given here were then relaxed in r²SCAN+rVV10, with every atom free and the cell fixed, the tops by a climbing elastic band. The atom was also dropped into the widest channel in r²SCAN+rVV10 itself. The path is the lowest over all those hops, which may be joined through copies by symmetry. Hops that looked far lower than the highest weren't climbed. No path was tried on which the atom stays behind in place of one of the sheet's, so a lower route may exist.", "lab_check": "The barriers are unchecked, as we found no measured one for a metal's passage through a known opening. Against related measurements, mostly on supported sheets or bulk crystals, r²SCAN+rVV10 missed two of our marks. Taking a top under the free atom's energy plus 0.3 eV as passable, it gave 4 of 5 reported outcomes (3 of them inferred with DFT's help), but not the only one that was blocked, Au at bilayer silica. For K on graphene it gave a binding 46% (0.46 eV) stronger, and a height just over 7% lower, than those on graphite, against marks of 25% and 7%. It met our marks on 6 bond lengths in graphene's holes (1.2% off on average; 4 are EXAFS fits of N-doped carbon powders) and on adatoms' sites and magnetism (5 of 6 right, but not Co's site).", "known_errors": "The search can miss a lower path or minimum. A second one, with other random starts and twice the effort, moved 5 of 58 random cases' barriers by over 0.1 eV: one down by 0.4 eV (53%), and four up by 8 to 14%. Another learned potential led DFT to a barrier over 0.1 eV lower in 2 of 27 (by 4 to 5%), and to such a deeper minimum in 1 of 28 (by 7% of its binding). Cells about twice as large moved 10 barriers by 0.05 eV on average (1.5% of their mean, but 45% of the smallest), and their binding energies by up to 7%, though the cases that depend most on the k-mesh weren't among them. In 4 cases VASP, on the same structures, differed by up to 0.02 eV in the barrier (at most 8%) and up to 0.13 eV in the binding energy (29% of that one).", "definitions": "A minimum counts if the guest has pulled none of the sheet's atoms from its place and lies within 3.1 Å of the defect's axis, or else only where no other was found. A landing is the lowest such one that an atom dropped from that side relaxed into, which can lie within the sheet, or at which the proposed paths stopped at over 0.5 Å from the middle on that side, if the way from there has the same top. A barrier is the path's top over that landing, so it leaves out the energy to get away again afterwards. The binding energy is the free atom's and the empty sheet's, less that of the deepest minimum that counts, which needn't lie on the path. A height is over the sheet's middle plane, as that lies about the atom. The solid metal is fcc Ca.", "empty_sheet": {"cell": "O3B35N33", "unstrained_lattice_constant_A": 2.499, "faces_are_alike": true, "widest_straight_channel_radius_to_the_nuclei_A": 1.54, "buckling_A": 0.01, "cell_moment_muB": {"r²SCAN+rVV10": 0.0, "HSE06+rVV10": 0.0, "rev-vdW-DF2": 0.0, "RPBE": 0.0}, "highest_filled_and_lowest_empty_level_from_the_upper_vacuum_eV": {"r²SCAN+rVV10": [-6.14, -0.83], "HSE06+rVV10": [-6.69, -1.02]}, "about": "This is the lowest form that was found from starts near the plain cut. One whose atoms have hopped to other sites could be lower.", "largest_move_as_the_opening_relaxed_A": 0.1}, "free_atom_moment_muB": {"r²SCAN+rVV10": 0.0, "HSE06+rVV10": 0.0, "rev-vdW-DF2": 0.0, "RPBE": 0.0}, "energies": {"barrier_from_above_eV": {"r²SCAN+rVV10": 2.68, "HSE06+rVV10": 2.96, "rev-vdW-DF2": 2.7, "RPBE": 2.45}, "binding_energy_eV": {"r²SCAN+rVV10": 0.78, "HSE06+rVV10": 0.61, "rev-vdW-DF2": 0.68, "RPBE": 0.02}, "top_over_the_free_atom_eV": {"r²SCAN+rVV10": 1.91, "HSE06+rVV10": 2.35, "rev-vdW-DF2": 2.02, "RPBE": 2.43}, "deepest_minimum_over_the_solid_metal_eV": {"r²SCAN+rVV10": 1.46}, "top_over_the_solid_metal_eV": {"r²SCAN+rVV10": 4.14}, "deepest_minimum_over_an_adatom_on_the_perfect_sheet_eV": {"r²SCAN+rVV10": -0.58, "HSE06+rVV10": -0.39, "rev-vdW-DF2": -0.48, "RPBE": -0.12}, "top_over_an_adatom_on_the_perfect_sheet_eV": {"r²SCAN+rVV10": 2.1, "HSE06+rVV10": 2.57, "rev-vdW-DF2": 2.23, "RPBE": 2.33}}, "agreement": {"barrier_from_above": "The 4 functionals span 0.51 eV (19% of r²SCAN+rVV10's value), and agree on the sign.", "binding_energy": "The 4 functionals span 0.76 eV (97% of r²SCAN+rVV10's value), and agree on the sign.", "top_over_the_free_atom": "The 4 functionals span 0.52 eV (27% of r²SCAN+rVV10's value), and agree on the sign."}, "rates": {"about": "log₁₀ of the passages a second of an atom at the upper landing, by Arrhenius's law with an assumed, and not calculated, attempt frequency of 10¹³ per second. It leaves out getting away on the far side, and the atom's leaving by easier ways.", "at_100_C": {"r²SCAN+rVV10": -23.2, "HSE06+rVV10": -27.0, "rev-vdW-DF2": -23.5, "RPBE": -20.1, "spread_in_decades": 6.9}, "at_400_C": {"r²SCAN+rVV10": -7.1, "HSE06+rVV10": -9.2, "rev-vdW-DF2": -7.2, "RPBE": -5.3, "spread_in_decades": 3.8}}, "landing_from_above": {"height_A": 2.07, "nearest_neighbours_A": {"O": [2.51, 2.51, 2.51]}, "guest_hirshfeld_moment_muB": 0.0, "guest_bader_charge_e": 0.35, "largest_move_of_a_sheet_atom_A": 0.21, "cell_moment_muB": {"r²SCAN+rVV10": 0.0, "HSE06+rVV10": 0.0, "rev-vdW-DF2": 0.0, "RPBE": 0.0}, "highest_filled_and_lowest_empty_level_from_the_upper_vacuum_eV": {"r²SCAN+rVV10": [-3.02, -1.88], "HSE06+rVV10": [-3.14, -1.88]}}, "top_of_the_path": {"height_A": 0.35, "nearest_neighbours_A": {"O": [2.17, 2.17, 2.18], "B": [2.3, 2.37, 2.75, 2.78]}, "guest_hirshfeld_moment_muB": 0.0, "guest_bader_charge_e": 1.49, "sheet_bonds_opened": ["B–O from 1.37 to 3.35 Å"], "largest_move_of_a_sheet_atom_A": 1.82, "cell_moment_muB": {"r²SCAN+rVV10": 0.0, "HSE06+rVV10": 0.0, "rev-vdW-DF2": 0.0, "RPBE": 0.0}, "highest_filled_and_lowest_empty_level_from_the_upper_vacuum_eV": {"r²SCAN+rVV10": [-3.33, -1.29], "HSE06+rVV10": [-3.81, -1.28]}, "energy_of_bending_the_sheet_alone_eV": 7.83}, "path": {"about": "From above to below, in r²SCAN+rVV10. Energies count from the landing from above, and the images' include the smearing's entropy.", "steps": [{"minimum_eV": 0.0, "height_A": 2.07, "nearest_neighbours_A": {"O": [2.51, 2.51, 2.51]}}, {"hop": "climbed", "top_eV": 2.68, "images_height_A": [2.07, 2.03, 1.62, 1.26, 0.35, -0.91, -1.33, -1.43], "images_eV": [0.0, 0.09, 0.68, 1.93, 2.68, 1.58, 1.0, 0.89], "images_cell_moment_muB": [0.0, 0.0, 0.0, 0.0, 0.0, 0.0, 0.0, 0.0]}, {"minimum_eV": 0.89, "height_A": -1.43, "nearest_neighbours_A": {"O": [2.05, 2.35, 2.38], "B": [2.56, 2.63]}}, {"hop": "climbed", "top_eV": 1.57, "images_height_A": [-1.43, -1.39, -1.75, -1.97, -2.07], "images_eV": [0.89, 0.94, 1.57, 0.52, 0.0], "images_cell_moment_muB": [0.0, 0.0, 0.0, 0.0, 0.0]}, {"minimum_eV": 0.0, "height_A": -2.07, "nearest_neighbours_A": {"O": [2.51, 2.51, 2.51]}}], "crosses_this_far_from_the_axis_A": 0.7, "higher_paths_tops_eV": [3.98]}, "structures": {"about": "Cartesian positions in Å, from r²SCAN+rVV10, of the guest and of 24 of the sheet's atoms about its way.", "cell": [[14.996, 0.0, 0.0], [-7.498, 12.987, 0.0], [0.0, 0.0, 14.0]], "empty": ["O 1.34 -0.77 0.00", "B -1.22 2.17 0.00", "O 0.00 1.54 0.00", "N -1.25 3.62 0.00", "B 1.27 -2.14 0.00", "N 2.51 -2.89 0.00", "B 2.49 -0.03 0.00", "N 3.76 -0.73 0.00", "B 1.22 2.17 0.00", "N 2.46 1.42 0.00", "B 0.00 4.34 0.00", "N 1.25 3.62 0.00", "B 3.76 -2.17 0.00", "B 3.72 2.15 0.00", "N -3.76 -0.73 0.00", "B -3.76 -2.17 0.00", "N -2.51 -2.89 0.00", "B -2.49 -0.03 0.00", "O -1.34 -0.77 0.00", "B -3.72 2.15 0.00", "N -2.46 1.42 0.00", "B 0.00 -4.30 0.00", "B -1.27 -2.14 0.00", "N 0.00 -2.84 0.00"], "landing_from_above": ["Ca 0.00 0.01 2.17", "O 1.34 -0.77 0.20", "B -1.23 2.19 0.08", "O 0.00 1.54 0.19", "N -1.25 3.61 -0.01", "B 1.28 -2.16 0.09", "N 2.51 -2.89 -0.01", "B 2.51 -0.03 0.09", "N 3.76 -0.73 -0.01", "B 1.23 2.19 0.08", "N 2.46 1.42 0.07", "B 0.00 4.34 -0.02", "N 1.25 3.61 -0.01", "B 3.76 -2.17 -0.01", "B 3.73 2.15 0.02", "N -3.76 -0.73 -0.01", "B -3.76 -2.17 -0.01", "N -2.51 -2.89 -0.01", "B -2.51 -0.03 0.09", "O -1.34 -0.77 0.20", "B -3.73 2.15 0.02", "N -2.46 1.42 0.06", "B 0.00 -4.31 0.02", "B -1.28 -2.16 0.09", "N 0.00 -2.84 0.07"], "top_of_the_path": ["Ca 0.03 0.74 0.09", "O 1.41 -0.82 -0.56", "B -1.32 2.31 1.08", "O 0.38 1.83 -1.77", "N -1.26 3.61 0.39", "B 1.29 -2.18 -0.24", "N 2.52 -2.91 -0.21", "B 2.58 -0.02 -0.59", "N 3.80 -0.74 -0.40", "B 1.35 2.34 -1.07", "N 2.52 1.43 -0.64", "B -0.01 4.28 0.03", "N 1.25 3.62 -0.33", "B 3.78 -2.19 -0.26", "B 3.76 2.15 -0.36", "N -3.80 -0.73 0.43", "B -3.78 -2.18 0.30", "N -2.52 -2.90 0.25", "B -2.59 0.00 0.62", "O -1.41 -0.81 0.59", "B -3.77 2.16 0.39", "N -2.53 1.44 0.68", "B -0.01 -4.29 0.03", "B -1.30 -2.17 0.28", "N 0.00 -2.81 0.02"]}, "run_times": ["relaxation with r²SCAN+rVV10 in our DFT code (2 atoms): 4 s on 8 vCPUs (AMD EPYC).", "starting structures, relaxed by the learned potential PET-MAD-S 1.6 (71 atoms): 59 s on 4 vCPUs (AMD EPYC).", "r²SCAN+rVV10 relaxations in our DFT code, with searches for lower electronic states, 9 runs (71 to 72 atoms): 30 to 349 s each on 16 vCPUs (AMD EPYC, Intel Xeon).", "a search for resting places and paths, by the learned potential PET-MAD-S 1.6 (72 atoms): 515 s on 8 vCPUs (Intel Xeon).", "r²SCAN+rVV10 climbing elastic band in our DFT code, with a search for lower electronic states at its top, 3 runs (72 atoms): 591 to 2,614 s each on 16 vCPUs (AMD EPYC, Intel Xeon).", "single points in our DFT code, with searches for lower electronic states, by r²SCAN+rVV10, rev-vdW-DF2, RPBE, 4 runs (1 to 72 atoms): 58 to 257 s each on 16 vCPUs (AMD EPYC, Intel Xeon).", "HSE06+rVV10 single point in our DFT code, started from r²SCAN+rVV10's, with searches for lower electronic states, 3 runs (1 to 72 atoms): 17 to 41 s each on one H100.", "single points in our DFT code, with searches for lower electronic states, by r²SCAN+rVV10 (71 atoms): 97 s on 16 vCPUs (Intel Xeon).", "HSE06+rVV10 single point in our DFT code, started from r²SCAN+rVV10's, with searches for lower electronic states (71 atoms): 20 s on one H200.", "r²SCAN+rVV10 relaxation of the solid metal in our DFT code (1 atoms): 45 s on 8 vCPUs (AMD EPYC 9755)."]}